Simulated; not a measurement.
{"material": "amorphous Al₅₃Si₂₉B₁₈ oxide", "family": "silicate glasses and oxynitrides", "design": {"base": "Al", "second": "Si", "second_percent": 29, "third": "B", "third_percent": 18, "fourth": null, "fourth_percent": 0, "nitrogen": 0}, "nominal_atomic_percent": {"Al": 20.04, "B": 6.81, "O": 62.19, "Si": 10.96}, "method": "One cell of this glass, which learned potentials quenched from the melt and DFT then relaxed. One cell's values scatter about the glass's. Springs kept the hot anions from pairing. So fast a quench leaves more disorder than a real glass has, and the composition may really crystallise or unmix. VASP then calculated the cells in r²SCAN+rVV10 at one k-point, without spin. A learned potential proposes how the ions follow a strain or a field, and directions in which it slides are pinned. That can leave one cell's modulus a fifth too high. The moduli are Voigt's averages, an upper bound. Neighbours are counted within 1.32 times the cation's usual distance to its three nearest anions, and their means are over the cations. The mean bond length averages each kind of bond's median. The formation energy is from the elements' crystals and molecules, with no correction. The electrons' responses are plain r²SCAN's. The spectrum is of independent electrons on a finer mesh, with the empty bands raised by HSE06's shift. Tauc's line is fitted where α is 30,000 to 200,000 per cm, and no gap is given where it ends well below the cells' lowest transitions. The index is at 633 nm, from ε∞ in a finite field, with that spectrum's dispersion.", "check_against_measurements": {"summary": "Against measurements on dense films and bulk glasses of oxides and oxynitrides, this method's mean error, and its root-mean-square error in a change, were: density 1% low and 5% (45 cases); Young's modulus 18% low and 21% (29 cases); index 1% high and 3% (34 cases); dielectric constant κ 3% low and 37% (76 cases); Tauc gap 13% low and 23% (31 cases, and 1 with no value). Over amorphous materials of all sorts, they were 1% high and 2% for 50 bond lengths, and 1% high and 13% for 53 coordination numbers. No formation energy or thermal conductivity was compared.", "properties": {"density": {"bar": "met", "least_change_taken_as_resolved": "12%"}, "Young's modulus": {"bar": "missed, with an error in a change of 21% (23% among films), against a bar of 11% and 64% for predicting no change", "least_change_taken_as_resolved": "26%"}, "refractive index": {"bar": "missed, with an error in a change of 4.1% among films, against a bar of 3.5% and 19% for predicting no change", "least_change_taken_as_resolved": "7%"}, "dielectric constant κ": {"bar": "missed, with an error in a change of 37% (45% among films), against a bar of 15% and 90% for predicting no change", "least_change_taken_as_resolved": "57%"}, "Tauc gap": {"bar": "missed, with an error in a change of 23%, against a bar of 9% and 39% for predicting no change", "least_change_taken_as_resolved": "26%"}, "mean bond length": {"bar": "missed, with an error in a change of 2.7% among films, against a bar of 2% and 22% for predicting no change", "least_change_taken_as_resolved": "4%"}, "mean coordination number": {"bar": "missed, with an error in a change of 13% (15% among films), against a bar of 10% and 69% for predicting no change", "least_change_taken_as_resolved": "17%"}}}, "atoms_in_the_cell": {"Al": 20, "B": 6, "O": 61, "Si": 11}, "density_g_per_cm3": 2.793, "youngs_modulus_gpa": 104.217, "mean_coordination": 4.189, "mean_bond_length_angstrom": 1.701, "formation_energy_ev_per_atom": -2.995, "static_dielectric_constant": 7.924, "refractive_index": 1.602, "tauc_gap_ev": 6.367, "bulk_modulus_gpa": 73.133, "shear_modulus_gpa": 41.274, "electronic_dielectric_constant": 2.533, "hse06_gap_between_levels_at_gamma_ev": 5.68, "failures": [], "structure_from_the_learned_potential": {"cubic_cell_side_angstrom": 10.42, "positions_angstrom": {"Al": [[7.104, 0.608, 4.429], [0.037, 4.377, 2.322], [2.788, 3.459, 3.666], [7.826, 0.581, 9.298], [9.93, 6.251, 7.729], [4.553, 6.246, 4.538], [9.779, 6.916, 2.166], [5.751, 3.307, 5.117], [3.6, 0.569, 1.756], [2.738, 3.053, 0.984], [7.943, 3.018, 2.553], [5.756, 8.918, 10.175], [0.817, 6.604, 10.093], [6.882, 0.046, 1.888], [5.336, 2.75, 1.98], [3.669, 8.335, 6.525], [3.101, 2.273, 6.251], [1.288, 3.64, 8.805], [0.731, 0.84, 0.035], [4.361, 3.335, 8.546]], "B": [[6.021, 8.54, 3.849], [9.323, 3.025, 10.37], [9.64, 9.515, 1.649], [4.713, 5.415, 6.759], [8.418, 8.752, 3.806], [4.453, 5.098, 2.201]], "O": [[9.066, 3.677, 3.771], [5.448, 5.052, 5.479], [10.381, 7.707, 8.823], [7.693, 1.307, 2.907], [5.946, 3.321, 9.175], [7.371, 3.358, 5.849], [8.224, 6.268, 7.992], [5.606, 5.736, 7.815], [6.828, 3.477, 1.186], [4.032, 9.488, 10.336], [10.217, 8.353, 1.28], [9.977, 1.5, 5.9], [8.442, 9.387, 2.464], [2.583, 8.621, 5.222], [4.311, 1.75, 7.533], [2.33, 1.285, 0.663], [0.022, 9.499, 6.841], [1.427, 3.179, 4.76], [8.765, 4.23, 9.773], [6.722, 5.695, 10.167], [0.123, 5.808, 3.503], [5.994, 1.32, 5.569], [4.255, 4.178, 1.206], [3.98, 3.009, 4.946], [1.533, 2.759, 7.253], [3.616, 2.31, 2.495], [3.967, 6.596, 6.199], [4.92, 7.824, 3.961], [0.637, 10.106, 4.288], [2.582, 0.783, 5.551], [3.641, 5.167, 3.336], [8.534, 9.973, 4.902], [6.126, 7.947, 1.15], [7.258, 8.054, 4.139], [7.033, 10.1, 0.154], [6.7, 0.591, 8.008], [1.652, 3.735, 2.192], [3.858, 4.318, 7.218], [2.862, 3.423, 9.607], [5.602, 5.79, 2.277], [8.147, 6.317, 1.945], [6.055, 9.898, 3.461], [8.42, 5.789, 5.104], [0.156, 6.718, 6.181], [5.339, 1.018, 1.474], [9.423, 3.194, 1.417], [1.389, 9.857, 9.374], [9.851, 4.027, 6.313], [6.211, 3.239, 3.428], [0.708, 5.31, 8.757], [6.345, 8.011, 8.842], [0.23, 2.542, 9.825], [2.972, 8.343, 8.095], [4.905, 9.598, 6.641], [8.183, 2.125, 10.034], [2.932, 10.085, 3.024], [0.186, 5.754, 1.056], [9.432, 10.341, 9.051], [10.035, 0.306, 1.248], [2.248, 7.496, 0.022], [9.559, 7.901, 3.901]], "Si": [[2.769, 8.748, 9.593], [2.289, 10.003, 4.496], [10.06, 10.351, 5.503], [0.058, 9.298, 8.442], [6.76, 6.487, 8.596], [9.826, 6.538, 4.803], [7.211, 3.751, 10.037], [8.558, 4.192, 5.271], [0.467, 2.832, 5.974], [6.715, 6.469, 1.278], [5.473, 0.616, 6.994]]}}, "structure_relaxed_by_dft": {"cubic_cell_side_angstrom": 10.395, "positions_angstrom": {"Al": [[7.085, 0.616, 4.412], [0.048, 4.363, 2.326], [2.776, 3.436, 3.654], [7.821, 0.587, 9.268], [9.908, 6.227, 7.725], [4.501, 6.235, 4.523], [9.766, 6.897, 2.17], [5.725, 3.302, 5.107], [3.605, 0.551, 1.735], [2.736, 3.03, 0.974], [7.925, 3.018, 2.556], [5.753, 8.912, 10.153], [0.824, 6.59, 10.08], [6.881, 0.038, 1.878], [5.332, 2.735, 1.972], [3.651, 8.312, 6.498], [3.093, 2.268, 6.248], [1.292, 3.632, 8.782], [0.727, 0.842, 0.025], [4.354, 3.313, 8.529]], "B": [[5.989, 8.519, 3.841], [9.315, 3.036, 10.349], [9.629, 9.497, 1.652], [4.688, 5.399, 6.734], [8.389, 8.719, 3.797], [4.438, 5.085, 2.19]], "O": [[9.031, 3.666, 3.79], [5.422, 5.048, 5.447], [10.356, 7.689, 8.813], [7.687, 1.304, 2.89], [5.938, 3.31, 9.144], [7.327, 3.366, 5.875], [8.201, 6.26, 7.966], [5.577, 5.73, 7.791], [6.816, 3.475, 1.184], [4.031, 9.483, 10.332], [10.213, 8.332, 1.287], [9.941, 1.504, 5.881], [8.419, 9.355, 2.456], [2.543, 8.596, 5.212], [4.298, 1.722, 7.525], [2.332, 1.271, 0.652], [0.024, 9.476, 6.817], [1.405, 3.205, 4.744], [8.754, 4.245, 9.748], [6.697, 5.697, 10.139], [0.129, 5.783, 3.506], [5.982, 1.323, 5.558], [4.249, 4.158, 1.196], [3.966, 2.989, 4.931], [1.529, 2.748, 7.235], [3.616, 2.288, 2.49], [3.918, 6.57, 6.187], [4.882, 7.81, 3.958], [0.622, 10.092, 4.254], [2.554, 0.792, 5.524], [3.613, 5.151, 3.32], [8.5, 9.951, 4.898], [6.113, 7.946, 1.158], [7.226, 8.023, 4.125], [7.05, 10.073, 0.15], [6.685, 0.569, 7.991], [1.652, 3.709, 2.18], [3.846, 4.275, 7.186], [2.862, 3.409, 9.581], [5.587, 5.779, 2.269], [8.135, 6.303, 1.938], [6.039, 9.88, 3.45], [8.395, 5.789, 5.101], [0.172, 6.695, 6.183], [5.342, 1.009, 1.451], [9.4, 3.198, 1.423], [1.397, 9.828, 9.355], [9.811, 4.023, 6.333], [6.204, 3.223, 3.424], [0.722, 5.303, 8.746], [6.319, 8.005, 8.816], [0.241, 2.546, 9.806], [2.991, 8.344, 8.08], [4.897, 9.561, 6.585], [8.166, 2.139, 9.989], [2.94, 10.04, 3.008], [0.198, 5.735, 1.063], [9.437, 10.345, 9.032], [10.02, 0.314, 1.251], [2.266, 7.469, 0.026], [9.538, 7.879, 3.898]], "Si": [[2.774, 8.733, 9.579], [2.274, 9.979, 4.471], [10.029, 10.331, 5.482], [0.068, 9.277, 8.42], [6.735, 6.48, 8.569], [9.814, 6.522, 4.805], [7.206, 3.73, 10.005], [8.519, 4.191, 5.285], [0.457, 2.835, 5.961], [6.701, 6.461, 1.275], [5.46, 0.6, 6.971]]}}, "run_times": ["melt and quench on the learned potential PET-MAD-S 1.6 (with VASP's single points, to correct its pressure), 6 runs (98 to 103 atoms): 3,100 to 7,082 s each on 4 vCPUs (AMD EPYC, Intel Xeon).", "r²SCAN+rVV10 relaxation in VASP, 6 runs (98 to 103 atoms): 155 to 486 s each on 16 vCPUs (AMD EPYC, Intel Xeon).", "r²SCAN response to a field in VASP, 4 runs (98 to 103 atoms): 475 to 1,154 s each on 16 vCPUs (AMD EPYC).", "r²SCAN+rVV10 force constants in VASP, 4 runs (98 to 103 atoms): 393 to 675 s each on 16 vCPUs (AMD EPYC).", "r²SCAN+rVV10 elastic constants in VASP, 6 runs (98 to 103 atoms): 535 to 1,048 s each on 16 vCPUs (AMD EPYC).", "HSE06 levels in VASP, 4 runs (98 to 103 atoms): 88 to 152 s each on 16 vCPUs (AMD EPYC, Intel Xeon).", "r²SCAN optical spectrum in VASP, 4 runs (98 to 103 atoms): 344 to 495 s each on 16 vCPUs (AMD EPYC, Intel Xeon)."]}